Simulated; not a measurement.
{"formula": "Mg2Al2Se3S2", "space_group": "P-3m1", "property": "electronic permittivity and Born charges", "method": {"name": "HSE06 perturbation theory, with the ions held, on the structure from r²SCAN+rVV10", "program": "dft", "known_error": "In our tests of HSE06 on 19 crystals without moments, the electronic permittivity was typically 2% from the measured one, and at worst 35% too low."}, "notes": ["Those differ slightly, which adds to the error of any difference between the runs, and can by itself fail a check.", "The indices and the reflectance, at normal incidence, hold well below the gap and above the vibrations, and the polarisability is by Clausius and Mossotti's relation. A single permittivity is a mean over directions, and the single index and the reflectance follow from the mean electronic permittivity. The principal indices are listed lowest first, and the birefringence is their spread.", "Tensors have x along a and y in the plane of a and b, and a Born tensor is that of the atom at its site's listed position, with a row for each direction of the field. An element's sites are numbered in the structure's order.", "The structure's stability wasn't tested in HSE06.", "The remaining notes are on the crystal's structure and ground state.", "The gap in r²SCAN+rVV10 is typically 20 to 30% too narrow, by our tests."], "caution": "Some of these results are doubtful; see the notes after them.", "structure": {"cell": {"a": 3.814, "c": 15.684}, "sites": [["Mg", "2d", "1/3", "2/3", 0.1021], ["Al", "2d", "1/3", "2/3", 0.6762], ["Se", "1a", 0, 0, 0], ["Se", "2d", "1/3", "2/3", 0.3925], ["S", "2d", "1/3", "2/3", 0.8142]], "relaxed_in": "r²SCAN+rVV10", "starting_structure": "a calculated one, made by putting other elements into a structure from the Materials Project or the Crystallography Open Database and relaxing it with the learned potential PET-OMat"}, "values": {"electronic_permittivity": 5.06, "refractive_index": 2.25, "principal_refractive_indices": [2.193, 2.276, 2.276], "birefringence": 0.083, "reflectance_below_the_gap": 0.148, "electronic_polarisability_Å3_per_formula_unit": 27.1, "electronic_permittivity_tensor": [[5.18, 0, 0], [0, 5.18, 0], [0, 0, 4.81]], "born_charges_e": [{"site": "Mg", "mean": 2.26, "tensor": [[2.37, 0, 0], [0, 2.37, 0], [0, 0, 2.05]]}, {"site": "Al", "mean": 2.46, "tensor": [[2.6, 0, 0], [0, 2.6, 0], [0, 0, 2.19]]}, {"site": "Se1", "mean": -2.29, "tensor": [[-2.45, 0, 0], [0, -2.45, 0], [0, 0, -1.97]]}, {"site": "Se2", "mean": -1.7, "tensor": [[-2.12, 0, 0], [0, -2.12, 0], [0, 0, -0.87]]}, {"site": "S", "mean": -1.88, "tensor": [[-1.63, 0, 0], [0, -1.63, 0], [0, 0, -2.38]]}]}, "ground_state": {"method": "r²SCAN+rVV10", "program": "dft", "energy_above_hull_meV_per_atom": 1, "magnetic_order": "none"}, "notes_on_the_results": {"notes": ["The field's k-mesh was a little too coarse. So HSE06's response is corrected by two thirds of the change that r²SCAN shows from that mesh to a converged one, since HSE06's electronic permittivity changed by about that share in our tests. Uncorrected, the mean electronic permittivity is 4.99."]}, "run_times": {"this_property": ["HSE06 single point (9 atoms, 36 k-points): 14 s on 16 vCPUs (Intel Xeon).", "HSE06 DFPT permittivity and Born charges with their ground state (9 atoms, 36 k-points): 4.4 min on 16 vCPUs (Intel Xeon).", "r²SCAN DFPT permittivity and Born charges with their ground state (9 atoms, 36 k-points): 84 s on 4 vCPUs (Intel Xeon).", "r²SCAN DFPT permittivity and Born charges with their ground state (9 atoms, 98 k-points, further k-points of its own for the field's response): 47 s on 4 vCPUs (Intel Xeon 6975P-C).", "Together these used 83 vCPU-minutes."]}}